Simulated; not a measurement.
{"series": "Al in place of As at the dislocations of AlAs", "what_changes": "the dislocation", "about": "These values are gathered from the members' own records, and the series may have further members that aren't given here. A pair of members is compared in the methods that have both. The methods disagree on it if two put it in opposite orders, each by more than any stated margin, and it's otherwise too close to tell if one is within that margin. Signs are counted likewise. A percentage is null where the mean size is within the margin. Agreement between methods doesn't show that they're right.", "quantities": [{"quantity": "the binding energy at the best place found, with the Fermi level at mid-gap unless a note says otherwise, in eV (positive for attraction)", "methods_and_checks": ["Plane-wave PAW DFT, on periodic arrays of dislocations 1 to 4 nm apart. r²SCAN relaxed the structures, and the other methods are single points. This kind of calculation missed its small check against measurements. In Si, r²SCAN binds neutral O 44% and neutral B 90% more strongly than measured, and neutral Au 53% more weakly, though measurements average over sites. A weaker check of sites, mostly against images of nitride alloys, passed with 9 of 10: in eight cases in GaN, AlN and diamond (four from one experiment) r²SCAN puts the solute on the observed side of the core, as its size alone would, and in GaN it picks the dislocation that gathers more Al, but not the one that gathers more Mg. Binding energies in other hosts, and the charge levels, are unchecked."], "members": [{"member": "90° Shockley partial (Al core; double period)", "r²SCAN": 1.96, "HSE06": 2.04, "dielectric-dependent r²SCAN hybrid": 1.98}, {"member": "90° Shockley partial (As core; double period)", "note": "Its charge is −1 at the core and 0 in the perfect crystal. Its record lists doubts.", "r²SCAN": 2.56, "HSE06": 2.5, "dielectric-dependent r²SCAN hybrid": 2.6}, {"member": "30° Shockley partial (Al core)", "r²SCAN": 1.38, "HSE06": 1.44, "dielectric-dependent r²SCAN hybrid": 1.4}, {"member": "30° Shockley partial (As core)", "r²SCAN": 1.85, "HSE06": 1.87, "dielectric-dependent r²SCAN hybrid": 1.87}, {"member": "perfect 60° dislocation (Al core)", "r²SCAN": 1.73, "HSE06": 1.77, "dielectric-dependent r²SCAN hybrid": 1.68}, {"member": "perfect 60° dislocation (As core)", "note": "Its charge is +1 at the core and 0 in the perfect crystal. Its record lists doubts.", "r²SCAN": 3.41, "HSE06": 3.52, "dielectric-dependent r²SCAN hybrid": 3.58}], "agreement": {"margin": 0.03, "all methods": {"on_each_member's_sign": {"agree": 6, "disagree": 0}, "on_each_pair's_order": {"agree": 15, "disagree": 0}}, "HSE06 against r²SCAN": {"on_each_member's_sign": {"agree": 6, "disagree": 0}, "on_each_pair's_order": {"agree": 15, "disagree": 0}, "mean_difference": 0.0417, "mean_absolute_difference_as_percent_of_the_mean_size": 2.9, "mean_absolute_difference_in_changes_between_members_as_percent_of_their_mean_size": 8.2}, "dielectric-dependent r²SCAN hybrid against r²SCAN": {"on_each_member's_sign": {"agree": 6, "disagree": 0}, "on_each_pair's_order": {"agree": 15, "disagree": 0}, "mean_difference": 0.0367, "mean_absolute_difference_as_percent_of_the_mean_size": 2.5, "mean_absolute_difference_in_changes_between_members_as_percent_of_their_mean_size": 9.1}}}]}